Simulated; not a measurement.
{"formula": "Na3Ni2ScO6", "space_group": "C2/m", "property": "effective masses", "method": {"name": "r²SCAN+U without spin–orbit coupling or phonons, as the bare bands' conductivity masses, averaged over each edge's carriers at 300 K", "program": "The DFT code and BoltzTraP2 26.3.1"}, "notes": ["A carrier's mass is the harmonic mean over directions.", "The distance to the next band is the least at one k-point, among the states within 0.1 eV of the edge.", "The moments are held in their order, which a real crystal may have lost at 300 K. Another order, even of nearly the same energy, can halve or double a heavy mass.", "Values are capped at 50 mₑ. A heavier mass is only rough, and the interpolation's noise can make it far too light.", "These masses can depend strongly on the U, and with the same U two codes differed by a quarter in one of our tests. Real carriers in such a crystal may hop as small polarons, which are left out.", "The remaining notes are on the crystal's structure and ground state.", "In our tests on oxides, the gap in r²SCAN with a U missed measured ones by 0.5 eV on average, and was about as often too wide as too narrow.", "r²SCAN+U can choose the wrong magnetic order, or give one to a crystal that really has none."], "caution": "Some of these results are doubtful; see the notes after them.", "values": {"electron_mass_mₑ": 3.6, "electron_masses_by_direction_mₑ": {"along b": 1.8, "at 7° from the normal to the ab plane": 3.8, "at 7° from a": "over 50"}, "electron_density_of_states_mass_mₑ": 6.0, "effective_density_of_conduction_states_at_300_K_per_cm3": 3.7e+20, "distance_to_the_next_conduction_band_of_its_spin_eV": 0.45, "hole_mass_mₑ": 7.1, "hole_masses_by_direction_mₑ": {"at 7° from a": 3.8, "along b": 9.7, "at 7° from the normal to the ab plane": 18}, "hole_density_of_states_mass_mₑ": 9.8, "effective_density_of_valence_states_at_300_K_per_cm3": 7.7e+20, "distance_to_the_next_valence_band_of_its_spin_eV": 0.02}, "structure": {"cell": {"a": 5.361, "b": 8.772, "c": 5.674, "beta": 109.94}, "sites": [["Na", "2a", 0, 0, 0], ["Na", "4g", 0, 0.3307, 0], ["Ni", "4h", 0, 0.1664, 0.5], ["Sc", "2d", 0, 0.5, 0.5], ["O", "4i", 0.2115, 0, 0.6947], ["O", "8j", 0.2223, 0.3225, 0.7056]], "relaxed_in": "r²SCAN+U (U = 2.4 eV on Ni)", "starting_structure": "a calculated one from the Alexandria database"}, "ground_state": {"method": "r²SCAN+U", "program": "dft", "energy_above_hull_meV_per_atom": 39, "magnetic_order": "antiferromagnetic"}, "notes_on_the_results": {"notes": ["Electrons: 1.78 mₑ along b, 3.80 at 7° from the normal to the ab plane and 73 at 7° from a, with a harmonic mean of 3.57. Their density-of-states mass, with all bands and valleys, is 6.03 mₑ. At the edge's own wavevector, the next band of its spin lies 0.66 eV higher. Among the states within 0.1 eV of the edge, that vertical distance falls to about 0.45 eV.", "The gap of these bands, 0.82 eV, is well under HSE06's, 2.28, but HSE06 can overstate the gaps of such compounds, so either may be the nearer.", "The magnetic cell is twice as large as the crystal's primitive cell. That folds the bands, so the next band can be the same one, brought from another wavevector.", "A check of the slopes at some points suggests that the interpolation makes the holes about 9% too heavy."], "on_the_method": {"known_error": "We have no test on magnets or on bands as narrow as its electrons' and holes', whose masses depend strongly on the functional and the U, and whose real carriers often hop as small polarons."}}, "run_times": {"this_property": ["r²SCAN+U single point with band energies, 5 runs (24 atoms, 168 k-points, spin-polarised): from 19 s (bands at 2 k-points) to 2.8 min (bands at 320 k-points) on 16 vCPUs (Intel Xeon), summing to 7.0 min.", "BoltzTraP2, band interpolation and Boltzmann transport (24 atoms, 8 bands, 323 irreducible k-points): 5 s on 4 vCPUs (AMD EPYC).", "Together these used 1.9 vCPU-hours."]}}